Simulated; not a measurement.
{"series": "Core levels after adsorption of RuCp2 on α-Al₂O₃(0001)", "what_changes": "how the surface is ended", "about": "These values are gathered from the members' own records, and the series may have further members that aren't given here. A pair of members is compared in the methods that have both. The methods disagree on it if two put it in opposite orders, each by more than any stated margin, and it's otherwise too close to tell if one is within that margin. Signs are counted likewise. A percentage is null where the mean size is within the margin. Agreement between methods doesn't show that they're right.", "quantities": [{"quantity": "Ru 3d5/2 binding energy from the clean face's vacuum level, in eV", "methods_and_checks": ["Plane-wave PAW DFT in VASP 6.6.1, as the difference of total energies with and without a core hole, corrected on a surface for the hole's periodic images. Each functional takes the same structure, which r²SCAN+rVV10 in our DFT code relaxed, mostly from a learned potential's proposal. Each element's binding energies are tied to one measured line, so the functionals' agreement on their size shows little, and it's their changes between members that test them. The runs have a frozen core, and on our test molecules r²SCAN's 2p shifts of Al, Si, P and S were on average 6 to 7% larger than all-electron PySCF's, by up to 0.6 eV, and some metals' were off by as large a share or more. A small shift whose initial- and final-state parts nearly cancel can be off by a larger one. A member with unlike atoms of an element gives the sort that its note names. Unless the quantity names an element, that atom can be of another element from one member to the next, as the one that binds comes first. Outside metals each face has its own zero, its vacuum level, so a change of binding energy between faces includes that of their potentials, and spectra wouldn't show it as it stands. Members can differ in their site and coverage, and their own records have the known errors."], "members": [{"member": "bare α-Al₂O₃(0001)", "note": "3d5/2 of Ru in RuCp2, bonded to 10 C, and to Al of the surface; its sort is unchecked against measurements", "r²SCAN": 286.3, "HSE06": 286.28, "PBEsol": 286.2}, {"member": "hydroxylated α-Al₂O₃(0001), with 15.3 bridging OH per nm²", "note": "3d5/2 of Ru in RuCp2 (which has no bond to the surface), bonded to 10 C; its sort is unchecked against measurements", "r²SCAN": 284.94, "HSE06": 284.92, "PBEsol": 284.85}], "agreement": {"margin": 0.1, "all methods": {"on_each_member's_sign": {"agree": 2, "disagree": 0}, "on_each_pair's_order": {"agree": 1, "disagree": 0}}, "HSE06 against r²SCAN": {"on_each_member's_sign": {"agree": 2, "disagree": 0}, "on_each_pair's_order": {"agree": 1, "disagree": 0}, "mean_difference": -0.02, "mean_absolute_difference_as_percent_of_the_mean_size": 0.0, "mean_absolute_difference_in_changes_between_members_as_percent_of_their_mean_size": 0.0}, "PBEsol against r²SCAN": {"on_each_member's_sign": {"agree": 2, "disagree": 0}, "on_each_pair's_order": {"agree": 1, "disagree": 0}, "mean_difference": -0.095, "mean_absolute_difference_as_percent_of_the_mean_size": 0.0, "mean_absolute_difference_in_changes_between_members_as_percent_of_their_mean_size": 0.7}}}, {"quantity": "shift from free RuCp2's Ru bonded to 10 C, in eV", "methods_and_checks": ["Plane-wave PAW DFT in VASP 6.6.1, as the difference of total energies with and without a core hole, corrected on a surface for the hole's periodic images. Each functional takes the same structure, which r²SCAN+rVV10 in our DFT code relaxed, mostly from a learned potential's proposal. Each element's binding energies are tied to one measured line, so the functionals' agreement on their size shows little, and it's their changes between members that test them. The runs have a frozen core, and on our test molecules r²SCAN's 2p shifts of Al, Si, P and S were on average 6 to 7% larger than all-electron PySCF's, by up to 0.6 eV, and some metals' were off by as large a share or more. A small shift whose initial- and final-state parts nearly cancel can be off by a larger one. A member with unlike atoms of an element gives the sort that its note names. Unless the quantity names an element, that atom can be of another element from one member to the next, as the one that binds comes first. Outside metals each face has its own zero, its vacuum level, so a change of binding energy between faces includes that of their potentials, and spectra wouldn't show it as it stands. Members can differ in their site and coverage, and their own records have the known errors."], "members": [{"member": "bare α-Al₂O₃(0001)", "note": "3d5/2 of Ru in RuCp2, bonded to 10 C, and to Al of the surface; counted from free RuCp2's Ru bonded to 10 C; its sort is unchecked against measurements", "r²SCAN": 0.54, "HSE06": 0.51, "PBEsol": 0.48}, {"member": "hydroxylated α-Al₂O₃(0001), with 15.3 bridging OH per nm²", "note": "3d5/2 of Ru in RuCp2 (which has no bond to the surface), bonded to 10 C; counted from free RuCp2's Ru bonded to 10 C; its sort is unchecked against measurements", "r²SCAN": -0.83, "HSE06": -0.85, "PBEsol": -0.87}], "agreement": {"margin": 0.1, "all methods": {"on_each_member's_sign": {"agree": 2, "disagree": 0}, "on_each_pair's_order": {"agree": 1, "disagree": 0}}, "HSE06 against r²SCAN": {"on_each_member's_sign": {"agree": 2, "disagree": 0}, "on_each_pair's_order": {"agree": 1, "disagree": 0}, "mean_difference": -0.025, "mean_absolute_difference_as_percent_of_the_mean_size": 3.6, "mean_absolute_difference_in_changes_between_members_as_percent_of_their_mean_size": 0.7}, "PBEsol against r²SCAN": {"on_each_member's_sign": {"agree": 2, "disagree": 0}, "on_each_pair's_order": {"agree": 1, "disagree": 0}, "mean_difference": -0.05, "mean_absolute_difference_as_percent_of_the_mean_size": 7.3, "mean_absolute_difference_in_changes_between_members_as_percent_of_their_mean_size": 1.5}}}, {"quantity": "C 1s binding energy from the clean face's vacuum level, in eV", "methods_and_checks": ["Plane-wave PAW DFT in VASP 6.6.1, as the difference of total energies with and without a core hole, corrected on a surface for the hole's periodic images. Each functional takes the same structure, which r²SCAN+rVV10 in our DFT code relaxed, mostly from a learned potential's proposal. Each element's binding energies are tied to one measured line, so the functionals' agreement on their size shows little, and it's their changes between members that test them. The runs have a frozen core, and on our test molecules r²SCAN's 2p shifts of Al, Si, P and S were on average 6 to 7% larger than all-electron PySCF's, by up to 0.6 eV, and some metals' were off by as large a share or more. A small shift whose initial- and final-state parts nearly cancel can be off by a larger one. A member with unlike atoms of an element gives the sort that its note names. Unless the quantity names an element, that atom can be of another element from one member to the next, as the one that binds comes first. Outside metals each face has its own zero, its vacuum level, so a change of binding energy between faces includes that of their potentials, and spectra wouldn't show it as it stands. Members can differ in their site and coverage, and their own records have the known errors."], "members": [{"member": "bare α-Al₂O₃(0001)", "note": "1s of C in RuCp2, bonded to H, 2 C and Ru; its sort is unchecked against measurements", "r²SCAN": 290.35, "HSE06": 290.4, "PBEsol": 290.44}, {"member": "hydroxylated α-Al₂O₃(0001), with 15.3 bridging OH per nm²", "note": "1s of C in RuCp2 (which has no bond to the surface), bonded to H, 2 C and Ru; its sort is unchecked against measurements", "r²SCAN": 289.22, "HSE06": 289.29, "PBEsol": 289.32}], "agreement": {"margin": 0.1, "all methods": {"on_each_member's_sign": {"agree": 2, "disagree": 0}, "on_each_pair's_order": {"agree": 1, "disagree": 0}}, "HSE06 against r²SCAN": {"on_each_member's_sign": {"agree": 2, "disagree": 0}, "on_each_pair's_order": {"agree": 1, "disagree": 0}, "mean_difference": 0.06, "mean_absolute_difference_as_percent_of_the_mean_size": 0.0, "mean_absolute_difference_in_changes_between_members_as_percent_of_their_mean_size": 1.8}, "PBEsol against r²SCAN": {"on_each_member's_sign": {"agree": 2, "disagree": 0}, "on_each_pair's_order": {"agree": 1, "disagree": 0}, "mean_difference": 0.095, "mean_absolute_difference_as_percent_of_the_mean_size": 0.0, "mean_absolute_difference_in_changes_between_members_as_percent_of_their_mean_size": 0.9}}}, {"quantity": "shift from free RuCp2's C bonded to H, 2 C and Ru, in eV", "methods_and_checks": ["Plane-wave PAW DFT in VASP 6.6.1, as the difference of total energies with and without a core hole, corrected on a surface for the hole's periodic images. Each functional takes the same structure, which r²SCAN+rVV10 in our DFT code relaxed, mostly from a learned potential's proposal. Each element's binding energies are tied to one measured line, so the functionals' agreement on their size shows little, and it's their changes between members that test them. The runs have a frozen core, and on our test molecules r²SCAN's 2p shifts of Al, Si, P and S were on average 6 to 7% larger than all-electron PySCF's, by up to 0.6 eV, and some metals' were off by as large a share or more. A small shift whose initial- and final-state parts nearly cancel can be off by a larger one. A member with unlike atoms of an element gives the sort that its note names. Unless the quantity names an element, that atom can be of another element from one member to the next, as the one that binds comes first. Outside metals each face has its own zero, its vacuum level, so a change of binding energy between faces includes that of their potentials, and spectra wouldn't show it as it stands. Members can differ in their site and coverage, and their own records have the known errors."], "members": [{"member": "bare α-Al₂O₃(0001)", "note": "1s of C in RuCp2, bonded to H, 2 C and Ru; counted from free RuCp2's C bonded to H, 2 C and Ru; its sort is unchecked against measurements", "r²SCAN": 0.26, "HSE06": 0.23, "PBEsol": 0.22}, {"member": "hydroxylated α-Al₂O₃(0001), with 15.3 bridging OH per nm²", "note": "1s of C in RuCp2 (which has no bond to the surface), bonded to H, 2 C and Ru; counted from free RuCp2's C bonded to H, 2 C and Ru; its sort is unchecked against measurements", "r²SCAN": -0.87, "HSE06": -0.88, "PBEsol": -0.9}], "agreement": {"margin": 0.1, "all methods": {"on_each_member's_sign": {"agree": 2, "disagree": 0}, "on_each_pair's_order": {"agree": 1, "disagree": 0}}, "HSE06 against r²SCAN": {"on_each_member's_sign": {"agree": 2, "disagree": 0}, "on_each_pair's_order": {"agree": 1, "disagree": 0}, "mean_difference": -0.02, "mean_absolute_difference_as_percent_of_the_mean_size": 3.5, "mean_absolute_difference_in_changes_between_members_as_percent_of_their_mean_size": 1.8}, "PBEsol against r²SCAN": {"on_each_member's_sign": {"agree": 2, "disagree": 0}, "on_each_pair's_order": {"agree": 1, "disagree": 0}, "mean_difference": -0.035, "mean_absolute_difference_as_percent_of_the_mean_size": 6.2, "mean_absolute_difference_in_changes_between_members_as_percent_of_their_mean_size": 0.9}}}]}